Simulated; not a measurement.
{"material": "amorphous Co₆₁Ga₂₀Zr₁₉", "nominal_atomic_percent": {"Co": 61.0, "Ga": 20.0, "Zr": 19.0}, "how_its_cells_were_made": "The learned potential PET-OMat-S 1.0 cooled 4 melts of about 100 atoms (starting temperature 1600 to 1800 K) at 13 to 14 K/ps, with its pressure corrected to DFT's, to 45% of their starting temperature, and then to 300 K in a few ps. VASP, in r²SCAN at one k-point, with collinear spin from a ferromagnetic start, then relaxed each glass's atoms and volume at 0 K. So fast a quench leaves more disorder than a real glass has, and the composition may really crystallise or unmix.", "cell": "Number 3 of 4. One cell's values scatter about the glass's.", "atoms_in_the_cell": {"Co": 60, "Ga": 20, "Zr": 19}, "structure": {"method": "A learned potential's quench, relaxed in r²SCAN by VASP.", "cubic_cell_side_angstrom": 11.069, "positions_angstrom": {"Co": [[0.59, 6.59, 8.61], [3.68, 4.57, 9.07], [3.68, 9.28, 8.7], [1.87, 0.94, 6.41], [10.65, 3.81, 4.77], [10.38, 5.04, 7.0], [9.35, 7.19, 7.79], [7.89, 6.65, 9.69], [10.85, 8.98, 8.22], [4.59, 6.22, 2.04], [5.95, 8.44, 9.97], [4.19, 1.67, 5.8], [5.81, 9.71, 8.11], [8.28, 1.22, 7.27], [7.39, 0.91, 2.29], [1.68, 1.84, 2.31], [1.27, 7.9, 0.76], [11.06, 9.84, 10.57], [6.01, 1.57, 0.3], [0.45, 9.87, 6.03], [5.79, 8.31, 1.73], [10.0, 3.63, 0.44], [10.32, 7.54, 10.33], [7.06, 0.4, 9.22], [8.16, 3.38, 3.89], [9.34, 10.34, 1.11], [0.97, 4.29, 8.75], [10.23, 1.45, 5.37], [3.75, 0.53, 8.03], [1.67, 10.38, 8.19], [9.04, 5.56, 5.04], [2.42, 11.05, 10.28], [2.8, 7.45, 5.1], [6.48, 2.62, 5.85], [9.66, 5.01, 2.78], [5.66, 5.78, 9.09], [7.0, 7.8, 7.81], [6.58, 4.85, 5.15], [0.29, 5.61, 0.32], [7.57, 4.21, 10.21], [3.77, 2.05, 9.82], [4.68, 4.05, 6.33], [6.91, 10.25, 0.41], [1.61, 8.48, 9.68], [3.33, 9.08, 2.92], [0.43, 2.92, 6.84], [10.0, 10.21, 3.76], [9.85, 5.31, 9.45], [7.92, 8.09, 0.76], [3.22, 4.04, 2.22], [2.04, 8.14, 7.26], [4.89, 10.94, 10.14], [5.68, 0.06, 4.41], [1.26, 1.64, 8.88], [9.51, 0.24, 9.38], [0.28, 5.99, 4.44], [9.6, 7.99, 4.59], [8.78, 3.19, 6.14], [6.13, 9.26, 5.81], [0.05, 7.47, 6.26]], "Ga": [[3.68, 1.53, 1.07], [11.06, 1.18, 11.05], [3.29, 6.86, 8.94], [8.4, 1.43, 0.06], [3.38, 0.55, 3.59], [1.0, 8.66, 4.08], [7.45, 7.29, 5.47], [7.6, 3.39, 1.53], [5.2, 10.71, 2.0], [4.19, 5.25, 4.28], [0.69, 4.08, 2.4], [10.7, 0.52, 7.47], [6.15, 6.47, 0.26], [5.06, 7.85, 4.02], [8.88, 5.8, 0.63], [2.93, 2.88, 7.59], [2.79, 5.84, 0.11], [0.94, 0.43, 4.25], [7.99, 0.96, 4.65], [6.05, 0.47, 6.75]], "Zr": [[7.14, 5.92, 2.92], [4.97, 4.01, 0.3], [1.36, 10.42, 1.69], [5.85, 2.74, 8.55], [2.19, 3.02, 4.55], [8.72, 9.8, 6.44], [4.89, 6.84, 6.7], [2.15, 6.47, 2.73], [9.6, 2.82, 8.91], [1.79, 3.25, 10.97], [3.77, 8.62, 0.29], [8.43, 9.2, 9.59], [7.55, 9.44, 3.23], [10.14, 7.87, 2.06], [3.51, 9.88, 5.86], [10.05, 1.76, 2.63], [7.64, 5.1, 7.51], [1.99, 5.41, 6.55], [5.45, 2.71, 3.34]]}}, "density": {"method": "The volume that VASP's r²SCAN gave after the learned potential's quench.", "known_error": "Against 31 measured amorphous metals it was 3% high on average, and its root-mean-square error in a change was 9%.", "g_per_cm3": 8.16}}